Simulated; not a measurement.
{"formula": "Ba2Pt3AgSb4", "space_group": "P-4m2", "property": "orbital make-up of the electronic states", "method": {"name": "r²SCAN+rVV10, with Löwdin's projections of the states", "program": "our DFT code", "known_error": "In our tests on 61 crystals, our DFT code and VASP agreed within 0.05 eV on a centre and 1 point on a share nine times in ten, but another choice of orbitals often changes a share by 10 to 60% of itself, and typically moves a centre by 0.1 eV, or by 0.3 for an early metal's d and 0.7 for a metal's p."}, "notes": ["Our DFT code projects the states on free atoms' orbitals, made orthogonal by Löwdin's method, and our own script averages over energy, so counts and shares are approximate.", "A shell's centre is the mean energy of the middle 80% of its filled states, over all its element's atoms, and its marks are the means around their 10% and 90% points. Its count includes its share of the bonds, so a formally empty shell has one too.", "Energies are from the Fermi level, and states are counted down to −12 eV, or −17 for Ba 5p, Sb 5s and Sb 5p. A shell may have gaps between its marks, so its centre is a mean and needn't be a level. Weight in a distant band can pull a mark far out, and the centre too.", "Densities of states are of both spins, and are converged to about 5%, except beside narrow peaks and in dips. Those at the Fermi level are averaged over about 0.1 eV, so beside a steep edge they take in its tail.", "The rest of the states lies in shells that aren't named, such as most elements' outer s, or in no orbital, as between the atoms. Most metals' empty p shells aren't projected on, so their neighbours' counts and shares take in part of that weight.", "The empty d shell of Ba is projected on for the shares, and not for the counts.", "The d shell of Ba is wide enough to take in part of the neighbours' states, so its weight at the Fermi level can be too high.", "These states are calculated without spin–orbit coupling, which would split Ba 5p, Pt 5d and Sb 5p."], "structure": {"cell": {"a": 4.777, "c": 10.73}, "sites": [["Ba", "2g", 0, 0.5, 0.2457], ["Pt", "1a", 0, 0, 0], ["Pt", "2g", 0, 0.5, 0.6165], ["Ag", "1b", 0.5, 0.5, 0], ["Sb", "1c", 0.5, 0.5, 0.5], ["Sb", "1d", 0, 0, 0.5], ["Sb", "2g", 0, 0.5, 0.8674]], "relaxed_in": "r²SCAN+rVV10", "starting_structure": "a calculated one from the Alexandria database"}, "values": {"filled_shells": {"Ba 5p": {"electrons_per_atom": 6.0, "centre_eV": -13.45, "lower_mark_eV": -13.6, "upper_mark_eV": -12.5}, "Pt 5d": {"electrons_per_atom": 9.2, "centre_eV": -3.38, "lower_mark_eV": -5.1, "upper_mark_eV": -1.5}, "Ag 4d": {"electrons_per_atom": 9.8, "centre_eV": -5.13, "lower_mark_eV": -5.7, "upper_mark_eV": -3.8}, "Sb 5s": {"electrons_per_atom": 1.7, "centre_eV": -9.63, "lower_mark_eV": -11.5, "upper_mark_eV": -3.3}, "Sb 5p": {"electrons_per_atom": 3.7, "centre_eV": -3.41, "lower_mark_eV": -6.4, "upper_mark_eV": -0.6}}, "states_at_the_fermi_level_per_eV_per_atom": 0.46, "mean_states_per_eV_per_atom_in_ranges_from_the_fermi_level": {"−1.5 to 0 eV": 0.54, "−0.3 to 0 eV": 0.45, "0 to 0.3 eV": 0.36, "0 to 1.5 eV": 0.3}, "shares_at_the_fermi_level_percent": {"Sb 5p": 44, "Pt 5d": 24, "Ba 5d": 15, "Sb 5s": 5, "Ag 4d": 2, "the rest": 9}, "states_at_the_fermi_level_per_eV_per_atom_of_its_element": {"Ba 5d": 0.35, "Pt 5d": 0.38, "Ag 4d": 0.082, "Sb 5s": 0.062, "Sb 5p": 0.51}}, "ground_state": {"method": "r²SCAN+rVV10", "program": "our DFT code", "energy_above_hull_meV_per_atom": 16, "magnetic_order": "none"}, "notes_on_the_results": {"notes": ["Within 1.5 eV of the Fermi level the density of states, per eV and atom and averaged over about 0.1 eV, is highest (0.70) at the lower end of that range. Within 1.5 eV of the Fermi level it is lowest (0.22) at the upper end of that range."]}, "run_times": {"this_property": ["Our DFT code, r²SCAN+rVV10 single point with density of states, 2 runs (10 atoms, 256 k-points, 1,176-point k-mesh for the density of states): 45 to 52 s each on 16 vCPUs (AMD EPYC).", "Of these, the runs added for the analysis of the shells (methods run: r²SCAN+rVV10) used 14 vCPU-minutes.", "Of these, the runs added for the analysis of the Fermi level (methods run: r²SCAN+rVV10) used 12 vCPU-minutes.", "A calculation may also rest on runs that weren't added for it."]}}